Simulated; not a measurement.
{"step": "CH2N* → CH2* + N*", "face": "tetragonal MoSi₂(110)", "about": "Part of a network of reactions for the thermal atomic layer deposition of MoSi2 on itself. The slab was cut from the crystal at rev-vdW-DF2's lattice (a = 3.215, c = 7.867 Å), and is 6.8 Å thick, with its lowest 50% of atoms held and Mo and Si outermost. In rev-vdW-DF2 its surface energy is 8% above that of the lowest face that was tried, (112), at chemical potentials midway between those of the film's equilibria with its two neighbouring solids. In rev-vdW-DF2's tests of this slab with Cl, CO and an adatom, a finer k-mesh than the energies' moved an energy of adsorption by up to 0.005 eV (0.2%), a wider cell (where the site was the same) by 0.007 eV (0.3%), and more held layers by 0.04 eV (2.1%), where the percentages are of those energies' mean size. The film is taken to be this form of the crystal, though it may grow in another, or be amorphous.", "method": "Plane-wave PAW DFT in our DFT code. rev-vdW-DF2 made the structures and vibrations, from starts that learned potentials proposed, and r²SCAN+rVV10, optB88-vdW and RPBE are single points on those structures. optB88-vdW is close kin to rev-vdW-DF2, so their agreement shows little, and RPBE has no dispersion, so it binds large fragments too weakly. A star marks what is adsorbed. Each fragment is alone in its cell on a clean face, where a film that grows is crowded and rough. Energies are electronic, with no zero-point energy unless they say so. The slab is Mo28Si56, with its lowest 42 atoms held, in a cell of 1.25 nm² by 22.5 Å, with a dipole correction. Its k-mesh is 2×2 shifted for structures and 3×3 for energies, which are extrapolated from a Gaussian smearing of 0.2 eV. Each energy had a search for lower electronic states. rev-vdW-DF2's also tested for a magnet, and the other methods have spin only where it found one. Wavenumbers are with the slab held still, so by the reduced mass the stretch of a bond to one of its atoms is too low, by up to about half where that atom is much the lighter. Reactants and products are each at their lowest found, and apart, from runs that aren't among those timed here. Atoms count as bonded within 1.22 times the sum of their covalent radii plus 0.1 Å, and hollows of different stacking aren't told apart.", "search": "The learned potential PET-MAD began 18 scans and 40 guesses with the bonds half made, and refined the lowest, which it also tried at 24 other places. Another learned potential climbed from 32 copies of the lowest tops. DFT tried 2 of the lowest paths, and a lower one may exist. Moves between sites and conformers are taken to be faster than the step. One calculator jumped between all these structures, which is the likely cause of any warning on its trajectory's energy.", "known_errors": ["Against 15 barriers of small molecules on Ru, Rh, Ir and NiAl, derived from measurements (three are those of functionals that match molecular beams, one of them RPBE), the mean absolute error was 0.41 eV (46% of the mean size) in rev-vdW-DF2, 0.50 (55%) in r²SCAN+rVV10, 0.35 (39%) in optB88-vdW and 0.16 (18%) in RPBE. On average rev-vdW-DF2 put the 7 from the gas 0.56 eV (77%) too low, the 5 splittings on the surface 0.29 eV (31%) too low and the 3 recombinations 0.28 eV (22%) too high. In rev-vdW-DF2, 29 differences between them of over 0.2 eV (0.87 on average) were 58% off, and 86% had the right sign. So rev-vdW-DF2 missed our pass mark (0.2 eV and 25%, with differences under 50% off and 85% right in sign). RPBE met it. Trends between faces are barely tested. No measured case had a halogen, a precursor or a large ligand, or was on Mo or a silicide.", "A random 162 steps were searched again on PET-MAD alone, about three times as hard and from another seed. In rev-vdW-DF2 its top was over 0.1 eV lower (about 14% of a typical barrier) in 24, and that much higher in 11. Only 10 of the lower ones were converged saddles that lead to the products, and those were at most 0.5 eV lower.", "As a test of the program alone, VASP made r²SCAN+rVV10 single points on the same structures for 1099 steps of smaller fragments without spin. Its barriers differed from our DFT code's by a mean 0.004 eV (0.6% of their mean size), and by at most 0.03."], "outcome": "The top is a saddle that was converged on DFT's forces, with a negative curvature along its mode. DFT relaxations from its two sides gave the structures before and after it. Those could stop at 0.05 eV/Å, so either may be a shelf and no true minimum.", "top_above_the_reactants_eV": {"rev-vdW-DF2": 1.38, "r²SCAN+rVV10": 1.35, "optB88-vdW": 1.31, "RPBE": 1.42, "range": "0.11 eV, 8% of their mean size (0.07 eV without RPBE)"}, "reaction_energy_eV": {"rev-vdW-DF2": -0.39, "r²SCAN+rVV10": -0.64, "optB88-vdW": -0.4, "RPBE": -0.31, "range": "0.33 eV, 76% of their mean size (0.25 eV without RPBE)", "signs": "agree"}, "rates": {"about": "By transition-state theory, at kT/h over the highest in free energy of the top and the two sides, with no tunnelling, diffusion or count of equivalent paths. Where two fragments meet, a constant is per site, and is to be multiplied by both coverages. The adsorbate's atoms vibrate harmonically on a rigid slab, with imaginary modes and those under 50 cm⁻¹ raised to that, which understates the entropy of what is loosely bound.", "°C": [200, 300, 400], "forward": {"rev-vdW-DF2_zero_point_change_to_the_top_eV": -0.1, "rev-vdW-DF2_prefactor_over_the_top_at_300_°C_per_s": "1.7e+13", "log10_rate_constant_per_s": {"rev-vdW-DF2": [-0.5, 2.0, 3.7], "r²SCAN+rVV10": [-0.2, 2.2, 3.9], "optB88-vdW": [0.3, 2.6, 4.2], "RPBE": [-0.9, 1.6, 3.4], "range": [1.2, 1.0, 0.8], "range_without_RPBE": [0.8, 0.6, 0.5]}}, "backward": {"rev-vdW-DF2_zero_point_change_to_the_top_eV": 0.01, "rev-vdW-DF2_prefactor_over_the_top_at_300_°C_per_s": "1.5e+13", "log10_rate_constant_per_s": {"rev-vdW-DF2": [-5.8, -2.4, -0.1], "r²SCAN+rVV10": [-8.2, -4.4, -1.7], "optB88-vdW": [-5.2, -1.9, 0.3], "RPBE": [-5.3, -2.1, 0.3], "range": [3.0, 2.5, 2.0], "range_without_RPBE": [3.0, 2.5, 2.0]}}}, "in_rev-vdW-DF2": {"apart": {"CH2N*": "C to 1 Mo; N to 1 Mo and 2 Si", "CH2*": "C to 1 Mo and 2 Si; H to 1 Mo", "N*": "N to 2 Mo and 2 Si"}, "along_the_path": {"before": {"eV_against_the_top_on_the_structures_mesh": -1.06, "parting_C1–N4_Å": 1.44, "bonded": "C to 1 Mo; N to 1 Mo and 2 Si"}, "top": {"eV_against_the_top_on_the_structures_mesh": 0.0, "parting_C1–N4_Å": 2.21, "bonded": "C to 1 Mo; N to 2 Mo and 2 Si"}, "after": {"eV_against_the_top_on_the_structures_mesh": -0.67, "parting_C1–N4_Å": 3.08, "bonded": "C to 1 Mo; N to 1 Mo and 2 Si"}}, "at_the_top": {"bonds_to_the_slab_Å": {"C1–Mo(s)": [2.07], "N4–Si(s)": [1.76, 1.77], "N4–Mo(s)": [2.44, 2.46]}, "own_bonds_Å": {"C1–H2": 1.1, "C1–H3": 1.1}, "bader_charge_e": -2.07, "bader_charges_e": {"C1": -0.3, "H2": 0.04, "H3": 0.03, "N4": -1.85}, "work_function_eV": {"clean": 4.45, "with_it": 4.43}, "d_band_centre_of_the_bonded_atoms_when_clean_eV": -0.11, "largest_move_of_a_slab_atom_Å": 0.23, "wavenumbers_cm-1": "365i 149 217 424 479 543 636 698 893 1347 2965 3046", "structure_Å": "C1 0.00 0.00 2.01; H2 -0.07 -0.94 2.57; H3 -0.29 0.85 2.64; N4 -1.78 -0.67 0.87; Mo(s) 0.36 0.08 -0.03; Si(s) -2.27 0.79 0.01; Si(s) -1.33 -2.14 0.01; Mo(s) -3.90 -1.43 -0.11"}}, "run_times": ["a search for a fragment's poses with the learned potential PET-MAD (88 atoms): 191 s on 16 vCPUs (Intel Xeon).", "a search for a step's saddles with the learned potential PET-MAD (88 atoms): 1,073 s on 16 vCPUs (AMD EPYC).", "rev-vdW-DF2 search for a saddle and its ends in our DFT code, with the learned potential PET-MAD choosing the steps (88 atoms): 854 s on 16 vCPUs (Intel Xeon).", "rev-vdW-DF2 relaxation of a slab in our DFT code (84 atoms): 23 s on 16 vCPUs (AMD EPYC).", "rev-vdW-DF2 single point on a slab in our DFT code, with a search for lower electronic states, 3 runs (84 to 88 atoms): 35 to 324 s each on 16 vCPUs (AMD EPYC, Intel Xeon).", "r²SCAN+rVV10 single point on a slab in our DFT code, with a search for lower electronic states, 2 runs (84 to 88 atoms): 174 to 251 s each on 16 vCPUs (Intel Xeon).", "optB88-vdW single point on a slab in our DFT code, with a search for lower electronic states, 2 runs (84 to 88 atoms): 63 to 202 s each on 16 vCPUs (Intel Xeon).", "RPBE single point on a slab in our DFT code, with a search for lower electronic states, 2 runs (84 to 88 atoms): 78 to 101 s each on 16 vCPUs (Intel Xeon).", "searches for saddles and their ends with a learned potential, and not DFT (88 atoms): 24 s on one shared H100.", "rev-vdW-DF2 force constants of an adsorbate by finite differences in our DFT code (88 atoms): 363 s on 16 vCPUs (Intel Xeon)."]}